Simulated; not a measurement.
{"formula": "Ba3CdSi2O8", "space_group": "P-3m1", "property": "spin–orbit splittings at the band edges", "method": {"name": "r²SCAN with spin–orbit coupling", "program": "dft", "known_error": "In our tests on 11 semiconductors with no atom heavier than tellurium, r²SCAN's split-off energies were typically 5% under the measured ones (in Carrier and Wei, arXiv:cond-mat/0403409), while its gaps are usually too narrow, and its spin splittings have had only one test against measurement (Sakano et al., arXiv:1205.3005)."}, "notes": ["The bands, and so the gap, were made self-consistent with spin–orbit coupling, with no atom moved.", "The crystal has an inversion, which with time reversal keeps every level twofold, so no band's spins are split.", "Coordinates of k are in the reciprocal axes of the conventional cell.", "The remaining notes are on the crystal's structure and ground state.", "The gap in r²SCAN is typically 20 to 30% too narrow, by our tests."], "values": {"r²SCAN_gap_without_the_coupling_eV": 4.58, "r²SCAN_gap_with_the_coupling_eV": 4.58, "valence_top_at": "near k = (0.33, 0, 0.12)", "conduction_bottom_at": "Γ", "valence_spin_splitting_meV": 0, "valence_spin_splitting_coefficient_α_eV_Å": 0, "conduction_spin_splitting_meV": 0, "conduction_spin_splitting_coefficient_α_eV_Å": 0}, "structure": {"cell": {"a": 5.74, "c": 7.381}, "sites": [["Ba", "1a", 0, 0, 0], ["Ba", "2d", "1/3", "2/3", 0.3304], ["Cd", "1b", 0, 0, 0.5], ["Si", "2d", "1/3", "2/3", 0.7777], ["O", "2d", "1/3", "2/3", 0.9947], ["O", "6i", 0.1795, 0.8205, 0.6943]], "relaxed_in": "r²SCAN", "starting_structure": "a calculated one from the Materials Project"}, "ground_state": {"method": "r²SCAN", "program": "dft", "energy_above_hull_meV_per_atom": 7, "magnetic_order": "none"}, "notes_on_the_results": {"notes": ["Without the coupling, neither edge is a threefold level that lies clear of the other bands, so no split-off energy is given."]}, "run_times": {"this_property": ["r²SCAN+SOC single point with band energies (14 atoms, 48 k-points, with a search for the band edges over many further k-points): 9 s on 16 vCPUs (Intel Xeon)."]}}